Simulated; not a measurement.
{"formula": "ErAcNpO6", "space_group": "P-31c", "property": "magnetic ground state among collinear orders", "method": {"name": "r²SCAN", "program": "our DFT code", "known_error": "On compounds of Ce, Yb and the actinides in our tests, it told rightly whether a magnet has a net moment or is an antiferromagnet in 29 of 41, and gave moments to 30 of 43 that have no magnetic order."}, "notes": ["The moments are spins alone, and a site's is that within a sphere whose radius is about 0.4 of its atom's shortest bond.", "The values with spin–orbit coupling rest on a further run, with no atom moved and the spins started along c. All the others leave it out. That run, and the one without it on the same k-points, are VASP's in r²SCAN, since our DFT code can't add it with our PAW files that hold 4f electrons in the core. VASP's hold them there too. A small change in an actinide's spin doesn't show that the coupling matters little.", "Er is calculated as trivalent, with its 4f electrons held in the core, so their moment and levels are left out. Its PAW file is pslibrary's, regenerated with an added f projector that was set by agreement with VASP.", "A partly filled 5f shell has several states in r²SCAN, and a calculation can end in one that is up to 0.1 eV per atom above the lowest, with another gap and another ranking of the magnetic orders.", "The moments on neptunium are the spins alone, without the orbital moment, which opposes the spin and is usually as large or larger. The real moments on neptunium, and their order, may be quite different, or they may vanish.", "r²SCAN puts the filled 5f levels of neptunium too high and the empty ones too low, so the real gap may be much wider than r²SCAN's, as it was by 1.5 to 2 eV in our tests of three dioxides.", "With spin–orbit coupling a gap in r²SCAN is usually too narrow, so it needn't be nearer the real one than the gap without.", "The ground state's values with spin–orbit coupling are our DFT code's without it, plus the changes that VASP finds in r²SCAN, since our DFT code can't add it with our PAW files that hold 4f electrons in the core."], "caution": "Some of these results are doubtful; see the notes after them.", "values": {"magnetic_order_without_4f_moments": "ferromagnetic", "kind_of_order_is_decided_in_this_method": false, "net_moment_without_4f_moments_μB_per_formula_unit": 1.0, "magnetisation_without_4f_moments_T": 0.079, "site_moments_without_4f_moments_μB": {"Np": 1.02, "O": -0.04}, "with_spin_orbit": {"sizes_of_spin_moments_without_4f_moments_μB": {"Np": 0.97}, "net_spin_moment_without_4f_moments_μB_per_formula_unit": 0.94}, "without_it_on_the_same_k_points": {"sizes_of_spin_moments_without_4f_moments_μB": {"Np": 1.03}, "net_spin_moment_without_4f_moments_μB_per_formula_unit": 1.0}, "list_of_orders": [{"order": "parallel spins", "energy_meV_per_magnetic_atom": 0}, {"order": "spins opposed in none of the Np–Np pairs at 5.76 Å and half at 6.13 Å", "energy_meV_per_magnetic_atom": 0.0}, {"order": "spins opposed in none of the Np–Np pairs at 5.76 Å and all at 6.13 Å", "energy_meV_per_magnetic_atom": 0.0}, {"order": "spins opposed in 2/3 of the Np–Np pairs at 5.76 Å and 1/3 at 6.13 Å", "energy_meV_per_magnetic_atom": 0.1}]}, "structure": {"cell": {"a": 5.758, "c": 10.312}, "sites": [["Er", "2c", "1/3", "2/3", 0.25], ["Ac", "2b", 0, 0, 0], ["Np", "2d", "2/3", "1/3", 0.25], ["O", "12i", 0.0214, 0.3736, 0.6422]], "relaxed_in": "r²SCAN", "starting_structure": "a calculated one from the Alexandria database"}, "ground_state": {"method": "r²SCAN", "program": "our DFT code", "energy_above_hull_meV_per_atom": 0}, "notes_on_the_results": {"notes": ["By their coarse meshes of k-points, the list's energies can be several meV off.", "The magnetic order is undecided, since the lowest states are too close to rank with confidence. One of them has opposed spins and no net moment, and the values are for another.", "This is the lowest state found from seven collinear starts. The list's distances and energies, per Np, are from rougher runs with fewer k-points, on the structure relaxed from parallel spins. The list leaves out further states, from +0.2 up.", "The ground state's band edges weren't searched for again with spin–orbit coupling, so its gap with that may be too wide."]}}